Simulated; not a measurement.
{"formula": "Rh", "space_group": "Fm-3m", "property": "the elastic constants, and the bulk, shear and Young's moduli", "method": {"name": "small strains, starting from the crystal as relaxed in r²SCAN+D4", "program": "our DFT code", "run_in": "r²SCAN+D4", "as_run": ["Our DFT code strained the relaxed crystal, in r²SCAN+D4."], "in_general": "The cell is strained slightly along each independent direction, its atoms are relaxed, and the elastic constants are read from the stresses, in the ground state's own method and magnetic order. The moduli are Hill's means for a dense polycrystal at 0 K. They say how a perfect crystal gives at first, and nothing of when it yields or breaks. Our DFT code, VASP or ABINIT gives the forces and stresses, and our own scripts fit the constants to them. Outside our DFT code they also relax the atoms, and they correct VASP's stress for its cutoff."}, "notes": ["Our DFT code strained the relaxed crystal, in r²SCAN+D4."], "values": {"bulk_modulus_in_GPa": 294, "shear_modulus_in_GPa": 168, "Young's_modulus_in_GPa": 423}, "structure": {"cell": {"a": 3.788}, "sites": [["Rh", "4a", 0, 0, 0]], "relaxed_in": "r²SCAN+D4", "starting_structure": "a measured one from the Crystallography Open Database"}, "notes_on_the_results": {"notes": ["Elastic constants in GPa (atoms relaxed under strains of about 2%): C₁₁ = 461, C₁₂ = 210, C₄₄ = 203.", "A polycrystal, by Hill's mean: bulk modulus 294 GPa, shear modulus 168 GPa, Young's modulus 423 GPa, Poisson's ratio 0.26.", "A scan of these strained cells with the program dftd4 found no sharp step in D4."]}, "run_times": {"this_calculation": ["Our DFT code, r²SCAN+D4 relaxation in a fixed cell for the elastic constants, 2 runs (1 atom, 30×30×30 k-mesh, 1 step): 6 to 7 s each on 16 vCPUs (AMD EPYC).", "Our DFT code, r²SCAN+D4 relaxation in a fixed cell for the elastic constants (1 atom, 30×30×30 k-mesh, 1 step): 10 s on 4 vCPUs (Intel Xeon).", "dftd4, D4 dispersion coefficients under strain (1 atom): 1 s on 4 vCPUs (Intel Xeon).", "Together these used 4.2 vCPU-minutes."]}}